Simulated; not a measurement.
{"material": "amorphous Si₆₁B₃₉ oxynitride with 59% N", "family": "silicate glasses and oxynitrides", "design": {"base": "Si", "second": "B", "second_percent": 39, "third": null, "third_percent": 0, "fourth": null, "fourth_percent": 0, "nitrogen": 59}, "nominal_atomic_percent": {"B": 16.29, "N": 34.35, "O": 23.87, "Si": 25.48}, "method": "One cell of this glass, which learned potentials quenched from the melt and DFT then relaxed. One cell's values scatter about the glass's. Springs kept the hot anions from pairing. So fast a quench leaves more disorder than a real glass has, and the composition may really crystallise or unmix. VASP then calculated the cells in r²SCAN+rVV10 at one k-point, without spin. A cell counts as relaxed if no force is over 0.15 eV/Å. A learned potential proposes how the ions follow a strain or a field, and directions in which it slides are pinned. That can leave one cell's modulus a fifth too high. The moduli are Voigt's averages, an upper bound. Neighbours are counted within 1.32 times the cation's usual distance to its three nearest anions, and their means are over the cations. The mean bond length averages each kind of bond's median. The formation energy is from the elements' crystals and molecules, whose runs had their own cutoff and k-meshes, with no correction. The electrons' responses are plain r²SCAN's. The spectrum is of independent electrons on a finer mesh, with the empty bands raised by HSE06's shift. Tauc's line is fitted where α is 30,000 to 200,000 per cm, and no gap is given where it ends well below the cells' lowest transitions. The index is at 633 nm, from ε∞ in a finite field, with that spectrum's dispersion.", "check_against_measurements": {"summary": "Against measurements on dense films and bulk glasses of oxides and oxynitrides, this method's mean error, and its root-mean-square error in a change, were: density 1% low and 5% (45 cases); Young's modulus 18% low and 21% (29 cases); index 1% high and 3% (34 cases); dielectric constant κ 3% low and 37% (76 cases); Tauc gap 13% low and 23% (31 cases, and 1 with no value). Over amorphous materials of all sorts, they were 1% high and 2% for 50 bond lengths, and 1% high and 13% for 53 coordination numbers. No formation energy or thermal conductivity was compared.", "properties": {"density": {"bar": "met", "least_change_taken_as_resolved": "12%"}, "Young's modulus": {"bar": "missed, with an error in a change of 21% (23% among films), against a bar of 11% and 64% for predicting no change", "least_change_taken_as_resolved": "26%"}, "refractive index": {"bar": "missed, with an error in a change of 4.1% among films, against a bar of 3.5% and 19% for predicting no change", "least_change_taken_as_resolved": "7%"}, "dielectric constant κ": {"bar": "missed, with an error in a change of 37% (45% among films), against a bar of 15% and 90% for predicting no change", "least_change_taken_as_resolved": "57%"}, "Tauc gap": {"bar": "missed, with an error in a change of 23%, against a bar of 9% and 39% for predicting no change", "least_change_taken_as_resolved": "26%"}, "mean bond length": {"bar": "missed, with an error in a change of 2.7% among films, against a bar of 2% and 22% for predicting no change", "least_change_taken_as_resolved": "4%"}, "mean coordination number": {"bar": "missed, with an error in a change of 13% (15% among films), against a bar of 10% and 69% for predicting no change", "least_change_taken_as_resolved": "17%"}}}, "caution": "Some of these results are doubtful; see the notes after them.", "atoms_in_the_cell": {"B": 16, "N": 34, "O": 23, "Si": 25}, "density_g_per_cm3": 2.38, "youngs_modulus_gpa": 110.699, "mean_coordination": 3.488, "mean_bond_length_angstrom": 1.615, "formation_energy_ev_per_atom": -1.611, "static_dielectric_constant": 5.288, "refractive_index": 1.746, "tauc_gap_ev": 5.012, "bulk_modulus_gpa": 64.959, "shear_modulus_gpa": 45.519, "electronic_dielectric_constant": 2.978, "hse06_gap_between_levels_at_gamma_ev": 3.628, "failures": [], "structure_from_the_learned_potential": {"cubic_cell_side_angstrom": 10.623, "positions_angstrom": {"B": [[6.095, 8.111, 0.997], [0.683, 7.967, 2.595], [2.547, 2.249, 0.9], [8.822, 7.816, 2.734], [4.676, 4.09, 9.303], [6.842, 1.246, 0.201], [4.622, 6.598, 5.486], [8.308, 8.097, 10.32], [7.128, 0.366, 7.578], [4.583, 9.341, 2.479], [0.268, 1.137, 8.232], [6.996, 6.938, 4.415], [2.771, 6.963, 3.68], [1.148, 8.93, 4.479], [10.284, 6.144, 3.542], [7.014, 5.264, 9.07]], "N": [[2.599, 0.898, 0.777], [9.589, 8.135, 10.281], [3.366, 4.582, 8.902], [1.909, 9.466, 10.046], [6.002, 0.414, 9.986], [2.555, 6.627, 10.524], [9.83, 2.132, 8.089], [2.791, 8.229, 7.82], [5.334, 6.883, 1.112], [7.705, 9.942, 8.085], [6.977, 8.332, 10.445], [1.911, 9.879, 5.229], [10.118, 7.124, 2.597], [0.776, 9.088, 1.739], [7.816, 7.258, 3.514], [6.244, 1.414, 7.375], [8.733, 9.077, 2.061], [5.929, 9.198, 1.98], [2.551, 3.637, 0.956], [1.133, 1.598, 9.288], [7.608, 0.838, 1.355], [4.363, 5.93, 6.719], [5.775, 4.919, 9.801], [3.507, 8.775, 1.646], [0.655, 4.499, 9.514], [1.648, 7.826, 3.682], [10.553, 5.335, 4.458], [3.025, 6.068, 2.523], [9.557, 2.816, 0.386], [3.663, 0.375, 8.489], [10.344, 9.296, 4.645], [1.554, 5.329, 6.919], [6.105, 6.558, 5.369], [9.814, 0.877, 5.543]], "O": [[4.945, 4.323, 1.744], [4.282, 10.003, 3.619], [4.752, 2.739, 9.265], [7.737, 10.516, 3.916], [6.986, 6.233, 8.089], [8.091, 2.796, 5.898], [9.991, 0.194, 0.323], [6.273, 4.117, 7.088], [4.446, 9.767, 6.22], [7.451, 4.795, 1.237], [6.998, 2.56, 10.464], [0.636, 7.096, 8.806], [8.203, 4.687, 9.441], [9.786, 5.328, 7.186], [3.739, 7.124, 4.628], [0.596, 10.619, 7.534], [5.279, 8.847, 8.533], [0.15, 3.22, 5.865], [9.846, 1.046, 2.805], [5.567, 2.775, 4.998], [3.399, 1.328, 4.999], [3.422, 3.482, 6.382], [3.34, 3.592, 3.705]], "Si": [[3.127, 4.865, 7.215], [7.377, 10.075, 2.363], [0.391, 10.362, 5.926], [8.086, 3.721, 0.147], [3.934, 2.817, 5.015], [0.221, 4.82, 5.972], [6.047, 5.714, 6.882], [9.376, 0.071, 4.097], [5.915, 5.272, 0.858], [3.534, 10.351, 5.03], [5.101, 1.268, 8.769], [6.542, 2.74, 6.293], [2.234, 4.895, 10.147], [6.532, 9.527, 9.257], [9.558, 2.309, 6.384], [3.584, 7.094, 1.205], [2.348, 0.438, 9.578], [9.288, 1.311, 1.278], [0.409, 5.65, 8.201], [10.592, 2.887, 9.537], [3.44, 4.43, 2.344], [9.95, 9.267, 0.819], [2.012, 7.896, 9.206], [2.211, 9.728, 1.074], [3.947, 9.356, 7.741]]}}, "structure_relaxed_by_dft": {"cubic_cell_side_angstrom": 10.626, "positions_angstrom": {"B": [[6.105, 8.114, 1.006], [0.675, 7.946, 2.594], [2.549, 2.253, 0.91], [8.826, 7.788, 2.708], [4.676, 4.093, 9.304], [6.843, 1.244, 0.206], [4.621, 6.637, 5.494], [8.331, 8.092, 10.307], [7.154, 0.384, 7.591], [4.581, 9.345, 2.483], [0.263, 1.136, 8.24], [7.013, 6.936, 4.412], [2.769, 6.969, 3.68], [1.155, 8.922, 4.48], [10.286, 6.11, 3.511], [7.026, 5.256, 9.063]], "N": [[2.605, 0.899, 0.792], [9.614, 8.141, 10.271], [3.36, 4.585, 8.901], [1.915, 9.463, 10.055], [5.993, 0.412, 10.009], [2.552, 6.631, 10.529], [9.817, 2.127, 8.106], [2.803, 8.232, 7.824], [5.346, 6.885, 1.119], [7.712, 9.969, 8.125], [7.001, 8.343, 10.464], [1.92, 9.87, 5.236], [10.12, 7.098, 2.576], [0.764, 9.083, 1.755], [7.814, 7.21, 3.472], [6.251, 1.43, 7.396], [8.728, 9.06, 2.052], [5.932, 9.189, 1.996], [2.526, 3.646, 0.946], [1.135, 1.598, 9.293], [7.604, 0.838, 1.363], [4.36, 5.974, 6.732], [5.792, 4.91, 9.791], [3.514, 8.776, 1.644], [0.646, 4.504, 9.486], [1.635, 7.816, 3.682], [10.615, 5.277, 4.397], [3.017, 6.061, 2.528], [9.564, 2.819, 0.396], [3.669, 0.375, 8.493], [10.353, 9.325, 4.651], [1.552, 5.347, 6.906], [6.117, 6.581, 5.379], [9.794, 0.881, 5.571]], "O": [[4.927, 4.331, 1.714], [4.261, 10.022, 3.615], [4.73, 2.736, 9.301], [7.728, 10.522, 3.921], [7.004, 6.23, 8.08], [8.088, 2.826, 5.917], [9.985, 0.199, 0.335], [6.224, 4.125, 7.093], [4.464, 9.766, 6.224], [7.453, 4.797, 1.241], [7.013, 2.556, 10.456], [0.648, 7.101, 8.792], [8.223, 4.688, 9.444], [9.785, 5.349, 7.145], [3.754, 7.146, 4.611], [0.597, 10.622, 7.536], [5.292, 8.852, 8.543], [0.159, 3.222, 5.894], [9.843, 1.047, 2.82], [5.573, 2.763, 4.998], [3.39, 1.326, 5.041], [3.433, 3.526, 6.354], [3.356, 3.544, 3.672]], "Si": [[3.129, 4.893, 7.216], [7.379, 10.07, 2.367], [0.4, 10.378, 5.924], [8.095, 3.723, 0.153], [3.936, 2.813, 5.01], [0.236, 4.831, 5.943], [6.042, 5.736, 6.881], [9.367, 0.079, 4.118], [5.918, 5.275, 0.844], [3.539, 10.349, 5.04], [5.101, 1.275, 8.787], [6.535, 2.749, 6.309], [2.219, 4.901, 10.145], [6.544, 9.532, 9.276], [9.556, 2.325, 6.404], [3.591, 7.09, 1.211], [2.351, 0.436, 9.584], [9.285, 1.318, 1.291], [0.398, 5.66, 8.18], [10.589, 2.891, 9.541], [3.427, 4.425, 2.33], [9.951, 9.267, 0.82], [2.025, 7.896, 9.212], [2.197, 9.716, 1.083], [3.96, 9.362, 7.751]]}}, "notes_on_the_results": {"known_limit": "Over the 6 cells of amorphous Si₆₁B₃₉ oxynitride with 59% N, 11 of the 97 B atoms have only two neighbours. The learned potential's fast quench often leaves such atoms, so boron's coordination here, and the properties that depend on it, needn't be a real glass's."}, "run_times": ["melt and quench on the learned potential PET-MAD-S 1.6 (with VASP's single points, to correct its pressure), 6 runs (96 to 103 atoms): 5,355 to 15,683 s each on 4 vCPUs (AMD EPYC).", "r²SCAN+rVV10 relaxation in VASP, 6 runs (96 to 103 atoms): 168 to 594 s each on 16 vCPUs (AMD EPYC, Intel Xeon).", "r²SCAN response to a field in VASP, 4 runs (98 to 103 atoms): 678 to 1,268 s each on 16 vCPUs (AMD EPYC, Intel Xeon).", "r²SCAN+rVV10 force constants in VASP, 4 runs (98 to 103 atoms): 332 to 756 s each on 16 vCPUs (AMD EPYC).", "r²SCAN+rVV10 elastic constants in VASP, 6 runs (96 to 103 atoms): 500 to 853 s each on 16 vCPUs (AMD EPYC, Intel Xeon).", "HSE06 levels in VASP, 4 runs (98 to 103 atoms): 99 to 153 s each on 16 vCPUs (AMD EPYC, Intel Xeon).", "r²SCAN optical spectrum in VASP, 4 runs (98 to 103 atoms): 280 to 573 s each on 16 vCPUs (AMD EPYC, Intel Xeon).", "r²SCAN response to a field in VASP (again, by damped steps, as the Born charges had missed their sum rule), 3 runs (98 to 103 atoms): 863 to 2,344 s each on 16 vCPUs (AMD EPYC, Intel Xeon)."]}